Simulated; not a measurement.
{"material": "Ag₃In on 4H-SiC(0001)", "family": "contacts to silicon carbide", "design": {"semiconductor": "4H-SiC", "face": "(0001)", "contact": "Ag3In"}, "name": "Ag₃In on 4H-SiC(0001)", "semiconductor": "4H-SiC", "semiconductor_face": "(0001)", "contact": "Ag3In", "contact_structure": "relaxed from COD 1510013", "contact_space_group": "Pm-3m", "spin": "none, so any magnetic order is left out", "terminating_element": null, "segregated_element": null, "method": "Periodic cells of alternating semiconductor and contact, each with two interfaces and its own orientation of the contact, which takes the strain. The learned potential PET-MAD chose each cell's endings and arrangement. Our DFT code then relaxed all but the semiconductor's middle in r²SCAN (PAW, 480 eV). A barrier joins r²SCAN's Fermi level to the bulk's HSE06 band edges through the electrostatic potential in that middle, with spin–orbit coupling in the valence edge. It is the named face's, and the interface energy is the mean of that face's and the opposite one's. The interface energy is against the bulk semiconductor and the strained contact, whose strain energy is the learned potential's, at the chemical potentials given, which are in the middle of any range that is left free, and against the pure element for any added atoms. That with no reservoir has each cell at the potentials that favour it least, of those that the two crystals allow. A relaxation has settled once its forces are under 0.12 eV/Å and the next step promises under 0.03 eV, or once they are under 0.35 eV/Å and two steps have gained under 0.03 eV.", "check_against_measurements": {"summary": "This method failed its comparison with measurements on such contacts. Against 8 published barriers of cleanly laid or reacted contacts on bare 6H-SiC, it was 0.39 eV off (root mean square), and 0.18 eV too high on average. Seven more, on oxygen-covered 3C-SiC, were 0.71 eV too low. Over all 15, the difference between two contacts was 0.51 eV off, which is worse than the 0.41 eV of predicting none, and had the right sign in only 12 of 23 pairs that differ by 0.2 eV or more. Most compounds, and interface energies, are unchecked. The calculated gaps are 0.11 to 0.14 eV under the measured ones in Hara's thesis (Kyoto University). So these values are this method's, and aren't known to be a real contact's.", "properties": {}}, "notes": ["with one cell, the barrier is that of the arrangement found, and another search could give a different one", "on this polar face the barrier is rough, as the potential's slope in the semiconductor's middle is followed in a straight line to the face", "every interface is clean and at 0 K; the search lets the outer 3 to 4 Å of each crystal mix, which for a reactive metal can take up most or all of the contact, as that may be only 11 Å thick", "the search is short and can miss the lowest arrangement, and the barriers have no image lowering or band bending", "the k-mesh is shifted to leave out the zone's centre, so states at a band's very edge aren't sampled; a negative barrier means that the Fermi level lies in the band, and its size is rough", "VASP supplied the band edges' small steps from the k-mesh to the true extrema, and the spin–orbit shift", "the search could add or remove outer atoms, so the element that meets the contact needn't be the one that usually ends this face"], "electron_barrier_eV": 1.54, "hole_barrier_eV": 1.6, "hse06_band_gap_eV": 3.14, "interface_energy_J_per_m2": 1.83, "interface_energy_with_no_reservoir_J_per_m2": 1.86, "values_are": "means over the cells", "cells_without_a_result": 0, "barrier_standard_error_eV": 0.27, "barrier_standard_error_is": "from the 0.27 eV by which such a contact's cells usually scatter", "chemical_potentials_against_the_elements_eV": {"Si": -0.36, "C": -0.36, "Ag": -0.03, "In": -0.08}, "cells": [{"contact_face": "(111)", "contact_strains_percent": [3.9, 3.9], "area_angstrom2": 32.8, "formula": "C36Ag17In7Si36", "electron_barrier_eV": 1.54, "hole_barrier_eV": 1.6, "interface_energy_J_per_m2": 1.83, "rough_electron_barrier_at_the_opposite_face_eV": 2.92, "k_mesh": [6, 6, 1], "largest_force_eV_per_angstrom": 0.094, "relaxation_settled": true, "thickest_mixed_layer_angstrom": 0.0, "contact_atoms": 24, "contact_atoms_over_3.6_angstrom_from_the_semiconductors": 16, "structure_from_the_learned_potential": {"lattice_angstrom": [[6.152, 0.0, 0.0], [-3.076, 5.327, 0.0], [3.012, -0.046, 37.194]], "species": ["In", "Ag", "Ag", "Ag", "Ag", "Ag", "Ag", "In", "C", "C", "C", "C", "Si", "Si", "Si", "Si", "C", "C", "C", "C", "Si", "Si", "Si", "Si", "C", "C", "C", "C", "Si", "Si", "Si", "Si", "C", "C", "C", "C", "Si", "Si", "Si", "Si", "C", "C", "C", "C", "Si", "Si", "Si", "Si", "C", "C", "C", "C", "Si", "Si", "Si", "Si", "C", "C", "C", "C", "Si", "Si", "Si", "Si", "C", "C", "C", "C", "Si", "Si", "Si", "Si", "C", "C", "C", "C", "Si", "Si", "Si", "Si", "In", "Ag", "Ag", "In", "Ag", "Ag", "Ag", "In", "Ag", "Ag", "Ag", "In", "Ag", "Ag", "Ag", "In"], "cartesian_positions_angstrom": [[3.068, 3.553, -14.834], [1.533, 0.885, -14.834], [-0.012, 3.554, -14.833], [4.596, 0.882, -14.835], [-0.015, 0.023, -12.559], [1.504, 2.65, -12.558], [-1.535, 2.65, -12.558], [-0.018, 5.324, -12.519], [-1.54, 2.661, -10.354], [1.535, 2.66, -10.354], [-3.078, 5.325, -10.355], [-0.003, 5.325, -10.33], [-0.003, 1.773, -9.824], [3.073, 1.789, -9.807], [1.549, 4.429, -9.808], [-1.555, 4.429, -9.806], [3.074, 1.773, -7.868], [-0.001, 1.774, -7.87], [1.536, 4.437, -7.868], [-1.538, 4.437, -7.868], [-0.001, 3.547, -7.263], [4.615, 0.887, -7.265], [3.075, 3.549, -7.261], [1.535, 0.887, -7.264], [0.0, 3.551, -5.345], [1.538, 0.887, -5.346], [3.076, 3.551, -5.345], [4.614, 0.887, -5.347], [1.538, 4.439, -4.739], [3.076, 1.774, -4.739], [-1.538, 4.439, -4.739], [-0.0, 1.774, -4.739], [1.538, 4.44, -2.836], [3.076, 1.776, -2.836], [-1.538, 4.44, -2.836], [0.0, 1.776, -2.836], [0.0, 0.0, -2.205], [-1.538, 2.664, -2.205], [3.076, 0.0, -2.205], [1.538, 2.664, -2.205], [0.0, 0.0, -0.312], [-1.538, 2.664, -0.312], [3.076, 0.0, -0.312], [1.538, 2.664, -0.312], [1.538, 4.44, 0.312], [3.076, 1.776, 0.312], [-1.538, 4.44, 0.312], [0.0, 1.776, 0.312], [1.538, 4.44, 2.199], [3.076, 1.776, 2.199], [-1.538, 4.44, 2.199], [0.0, 1.776, 2.199], [0.0, 3.552, 2.83], [1.538, 0.888, 2.83], [3.076, 3.552, 2.83], [4.614, 0.888, 2.83], [0.0, 3.554, 4.728], [1.538, 0.889, 4.728], [3.076, 3.554, 4.728], [4.614, 0.89, 4.728], [1.538, 4.441, 5.349], [3.076, 1.778, 5.35], [-1.538, 4.441, 5.35], [0.0, 1.777, 5.349], [-1.538, 4.44, 7.24], [-0.0, 1.778, 7.24], [3.078, 1.778, 7.243], [1.54, 4.442, 7.243], [1.535, 2.663, 7.867], [-0.003, 5.328, 7.867], [-3.071, 5.332, 7.874], [-1.534, 2.667, 7.877], [1.53, 2.662, 9.765], [-0.008, 5.326, 9.766], [0.009, 0.008, 9.769], [-1.532, 2.67, 9.774], [1.541, 4.445, 10.36], [3.078, 1.78, 10.376], [-1.538, 4.441, 10.448], [-0.002, 1.779, 10.448], [1.633, 4.484, 12.983], [-0.004, 1.779, 12.991], [-1.536, 4.431, 12.991], [3.044, 1.745, 13.012], [4.552, 0.861, 15.324], [3.027, 3.496, 15.322], [1.494, 0.855, 15.34], [-0.093, 3.491, 15.385], [-0.06, 5.282, 17.681], [4.525, 2.606, 17.695], [1.475, 2.623, 17.682], [3.013, 5.283, 17.664], [-0.071, 1.727, 20.018], [1.473, 4.396, 20.02], [-1.61, 4.393, 20.02], [3.001, 1.728, 20.032]]}, "structure_relaxed_in_r2scan": {"lattice_angstrom": [[6.152, 0.0, 0.0], [-3.076, 5.327, 0.0], [3.008, -0.052, 37.206]], "species": ["In", "Ag", "Ag", "Ag", "Ag", "Ag", "Ag", "In", "C", "C", "C", "C", "Si", "Si", "Si", "Si", "C", "C", "C", "C", "Si", "Si", "Si", "Si", "C", "C", "C", "C", "Si", "Si", "Si", "Si", "C", "C", "C", "C", "Si", "Si", "Si", "Si", "C", "C", "C", "C", "Si", "Si", "Si", "Si", "C", "C", "C", "C", "Si", "Si", "Si", "Si", "C", "C", "C", "C", "Si", "Si", "Si", "Si", "C", "C", "C", "C", "Si", "Si", "Si", "Si", "C", "C", "C", "C", "Si", "Si", "Si", "Si", "In", "Ag", "Ag", "In", "Ag", "Ag", "Ag", "In", "Ag", "Ag", "Ag", "In", "Ag", "Ag", "Ag", "In"], "cartesian_positions_angstrom": [[3.058, 3.547, -14.837], [1.54, 0.886, -14.835], [-0.008, 3.575, -14.839], [4.577, 0.869, -14.843], [-0.016, 0.023, -12.553], [1.512, 2.656, -12.552], [-1.52, 2.646, -12.554], [-0.022, 5.332, -12.479], [-1.54, 2.661, -10.338], [1.535, 2.662, -10.339], [-3.078, 5.325, -10.338], [-0.003, 5.326, -10.305], [-0.001, 1.774, -9.804], [3.072, 1.788, -9.783], [1.547, 4.431, -9.786], [-1.552, 4.431, -9.786], [3.076, 1.776, -7.869], [0.0, 1.774, -7.876], [1.539, 4.438, -7.869], [-1.539, 4.437, -7.87], [-0.0, 3.548, -7.254], [4.615, 0.888, -7.252], [3.075, 3.55, -7.248], [1.536, 0.888, -7.254], [-0.0, 3.55, -5.35], [1.538, 0.887, -5.349], [3.076, 3.551, -5.347], [4.614, 0.887, -5.348], [1.538, 4.439, -4.73], [3.076, 1.774, -4.73], [-1.537, 4.439, -4.73], [0.0, 1.775, -4.73], [1.538, 4.44, -2.836], [3.076, 1.776, -2.836], [-1.538, 4.44, -2.836], [0.0, 1.776, -2.836], [0.0, 0.0, -2.205], [-1.538, 2.664, -2.205], [3.076, 0.0, -2.205], [1.538, 2.664, -2.205], [0.0, 0.0, -0.312], [-1.538, 2.664, -0.312], [3.076, 0.0, -0.312], [1.538, 2.664, -0.312], [1.538, 4.44, 0.312], [3.076, 1.776, 0.312], [-1.538, 4.44, 0.312], [0.0, 1.776, 0.312], [1.538, 4.44, 2.199], [3.076, 1.776, 2.199], [-1.538, 4.44, 2.199], [0.0, 1.776, 2.199], [0.0, 3.552, 2.83], [1.538, 0.888, 2.83], [3.076, 3.552, 2.83], [4.614, 0.888, 2.83], [0.001, 3.552, 4.732], [1.538, 0.888, 4.732], [3.076, 3.552, 4.731], [4.614, 0.888, 4.731], [1.539, 4.44, 5.347], [3.077, 1.776, 5.347], [-1.538, 4.44, 5.346], [0.0, 1.776, 5.346], [-1.536, 4.439, 7.244], [0.001, 1.776, 7.244], [3.078, 1.777, 7.247], [1.541, 4.441, 7.248], [1.537, 2.663, 7.864], [-0.001, 5.326, 7.864], [-3.069, 5.331, 7.87], [-1.532, 2.666, 7.872], [1.539, 2.662, 9.775], [0.001, 5.326, 9.776], [0.015, 0.005, 9.781], [-1.525, 2.668, 9.784], [1.549, 4.442, 10.352], [3.086, 1.779, 10.36], [-1.531, 4.44, 10.442], [0.006, 1.776, 10.441], [1.622, 4.481, 12.962], [0.007, 1.792, 12.986], [-1.52, 4.432, 12.992], [3.054, 1.756, 12.98], [4.536, 0.853, 15.32], [3.013, 3.491, 15.32], [1.501, 0.869, 15.362], [-0.108, 3.488, 15.399], [-0.062, 5.28, 17.703], [4.504, 2.591, 17.703], [1.461, 2.634, 17.698], [3.002, 5.278, 17.643], [-0.081, 1.721, 20.008], [1.468, 4.396, 20.031], [-1.625, 4.394, 19.999], [2.977, 1.726, 20.058]]}}], "run_times": ["structure search with the learned potential PET-MAD (96 atoms): 440 s on 16 vCPUs (Intel Xeon).", "r²SCAN relaxation in our DFT code (96 atoms): 133 s on 16 vCPUs (Intel Xeon).", "r²SCAN single point in our DFT code (96 atoms): 233 s on 16 vCPUs (AMD EPYC)."]}